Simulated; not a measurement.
{"formula": "HgZn2Te3", "space_group": "Cc", "property": "relaxed structure and formation energy", "method": {"name": "r²SCAN+rVV10", "program": "dft", "known_error": "On compounds with a large volume per atom in our tests, it missed measured formation enthalpies by 0.06 eV per atom and volumes by 1.7% on average. Its competing phases and elements may have used one too. Put on one zero, their energies agreed within 0.13 meV per atom in nine of ten, but about one magnetic run in fifty ended in another state."}, "notes": ["A learned potential took the relaxation's first steps, and DFT finished it. No distortion of lower symmetry was looked for, except any that an order of spins or orbitals brings, so the crystal may be unstable against one.", "The values with spin–orbit coupling rest on a further run, with no atom moved. All the others leave it out.", "The hull is built from a list of measured and predicted phases of these elements, in the same method. Most of those were relaxed by a learned potential and then loosely by DFT, which in a few left the potential's cell as it was.", "A label such as Zn1 counts that element's sites, in the structure's order.", "The formation energy is relative to solid Hg, hcp Zn and trigonal Te.", "Our list of phases has no other structure of this formula, so none was compared.", "Without spin–orbit coupling, a narrow gap in r²SCAN+rVV10 of a compound of Sb, Te, Hg or Tl can be too wide as well as too narrow.", "With spin–orbit coupling a gap in r²SCAN+rVV10 is usually too narrow, so it needn't be nearer the real one than the gap without."], "values": {"formation_energy_eV_per_atom": -0.405, "energy_above_hull_meV_per_atom": 4, "cohesive_energy_eV_per_atom": 2.34, "band_gap_eV": 0.97, "gap_is_direct": true, "least_direct_gap_eV": 0.97, "density_g_per_cm3": 6.57, "volume_Å3_per_atom": 30.09, "magnetic_order": "none", "formation_energy_with_spin_orbit_eV_per_atom": -0.405, "band_gap_with_spin_orbit_eV": 0.71, "least_direct_gap_with_spin_orbit_eV": 0.71, "dimensions_of_bonding": 3, "is_polar": true, "nearest_neighbours_Å": {"Zn–Te": 2.62, "Hg–Te": 2.81}, "neighbours": {"Hg": "4 Te (2 at 2.81 and 2 at 2.82 Å) [HgTe₄ tetrahedron]", "Zn1": "4 Te (1 at 2.63, 1 at 2.64 and 2 at 2.65 Å) [ZnTe₄ tetrahedron]", "Zn2": "4 Te (1 at 2.62, 1 at 2.63 and 2 at 2.64 Å) [ZnTe₄ tetrahedron, angles 105 to 112°]", "Te1": "3 Zn at 2.64 Å and 1 Hg at 2.81 Å", "Te2": "3 Zn (1 at 2.63 and 2 at 2.65 Å) and 1 Hg at 2.82 Å", "Te3": "2 Zn at 2.62 and 2.63 Å and 2 Hg at 2.81 and 2.82 Å"}, "lowest_mixture_of_other_formulas": [{"formula": "ZnTe", "space_group": "F-43m", "share_of_atoms": 0.667, "formation_energy_eV_per_atom": -0.534, "structure_is_from": "the Materials Project"}, {"formula": "HgTe", "space_group": "F-43m", "share_of_atoms": 0.333, "formation_energy_eV_per_atom": -0.161, "structure_is_from": "the Materials Project"}], "energy_above_that_mixture_meV_per_atom": 4}, "structure": {"cell": {"a": 7.609, "b": 13.22, "c": 7.603, "beta": 109.23}, "sites": [["Hg", "4a", 0, 0.0868, 0], ["Zn", "4a", 0.0021, 0.2538, 0.5027], ["Zn", "4a", 0.0018, 0.417, 0.0013], ["Te", "4a", 0.1088, 0.418, 0.3689], ["Te", "4a", 0.1344, 0.2604, 0.871], ["Te", "4a", 0.1372, 0.0925, 0.3911]], "relaxed_in": "r²SCAN+rVV10", "before_relaxation": {"source": "a calculated one from the Alexandria database", "space_group": "Cc", "cell": {"a": 7.742, "b": 13.439, "c": 7.74, "beta": 109.31}, "sites": [["Hg", "4a", 0, 0.087, 0], ["Zn", "4a", 0.0018, 0.2537, 0.5017], ["Zn", "4a", 0.0015, 0.4172, 0.0005], ["Te", "4a", 0.1085, 0.4178, 0.3682], ["Te", "4a", 0.1339, 0.2604, 0.8701], ["Te", "4a", 0.1369, 0.0922, 0.3907]]}}, "notes_on_the_results": {"notes": ["Through its 4 Te, Hg shares corners with 2 Hg (Hg–Te–Hg 104°) and 10 Zn. Through its 4 Te, each Zn shares corners with 5 Hg and 7 Zn (Zn–Te–Zn 111 to 115°).", "The relaxed crystal is itself among the listed phases, one from Alexandria.", "No moments survive from a start with parallel spins.", "The band gap is direct, at Γ."]}, "run_times": {"relaxation_and_ground_state": ["The learned potential PET-MAD, first guess at the structure, which DFT may not use (12 atoms): 12 s on 4 vCPUs (AMD EPYC).", "r²SCAN+rVV10 single point, 2 runs (12 atoms): 18 s (36 k-points) and 31 s (3×3×3 k-mesh, spin-polarised) on 4 vCPUs (AMD EPYC).", "r²SCAN+rVV10 single point, 2 runs (12 atoms): 13 s (5×5×5 k-mesh) and 18 s (160 k-points) on 16 vCPUs (AMD EPYC).", "r²SCAN+rVV10 relaxation (12 atoms, 60 k-points, 4 steps): 16 s on 16 vCPUs (AMD EPYC).", "r²SCAN+rVV10 single point with band energies (12 atoms, 4×4×4 k-mesh, bands at 94 k-points): 21 s on 16 vCPUs (AMD EPYC).", "r²SCAN+rVV10 single point with band energies (12 atoms, 4×4×4 k-mesh, bands at 5 k-points): 22 s on 4 vCPUs (AMD EPYC).", "r²SCAN+rVV10+SOC single point with band energies, 2 runs (12 atoms, 36 k-points): 33 s (bands at 10 k-points) and 36 s (with a search for the band edges over many further k-points) on 16 vCPUs.", "Together these used 42 vCPU-minutes."]}}